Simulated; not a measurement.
{"formula": "SrMgGe", "space_group": "P4/nmm", "property": "electronic permittivity and Born charges", "method": {"name": "HSE06 perturbation theory, with the ions held, on the structure from r²SCAN", "program": "dft", "known_error": "In our tests of HSE06 on 19 crystals without moments, the electronic permittivity was typically 2% from the measured one, and at worst 35% too low."}, "notes": ["HSE06, or a U, can also open a gap in a crystal that is really a metal, and an insulator's response then doesn't apply to it."], "caution": "Some of these results are doubtful; see the notes after them.", "values": {"electronic_permittivity": null, "refractive_index": null, "principal_refractive_indices": null, "birefringence": null, "reflectance_below_the_gap": null, "electronic_polarisability_Å3_per_formula_unit": null, "electronic_permittivity_tensor": null, "born_charges_e": null}, "structure": {"origin_choice": 2, "cell": {"a": 4.555, "c": 7.567}, "sites": [["Sr", "2c", 0.25, 0.25, 0.3406], ["Mg", "2a", 0.75, 0.25, 0], ["Ge", "2c", 0.25, 0.25, 0.7806]], "relaxed_in": "r²SCAN", "starting_structure": "a calculated one from the Open Quantum Materials Database"}, "ground_state": {"method": "r²SCAN", "program": "dft", "energy_above_hull_meV_per_atom": 0, "magnetic_order": "none"}, "notes_on_the_results": {"notes": ["No permittivity is given. The response's own run in HSE06 ended with no gap, or almost none. It had only one start, so its state needn't be the lowest.", "The crystal has no gap in r²SCAN, and a separate run found one of 0.05 eV in HSE06.", "The remaining notes are on the crystal's structure and ground state.", "The ground state's bands, in r²SCAN, touch or overlap only slightly, and that functional can close a real gap."]}, "run_times": {"this_property": ["HSE06 single point (6 atoms, 75 k-points): 20 s on 16 vCPUs (Intel Xeon)."]}}